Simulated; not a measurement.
{"formula": "YMnO3", "space_group": "P6_3/mmc", "property": "surface energy and band edges", "of": {"face": "(1 0 -1 1)", "termination": "half a plane of Y, with 2 O at 0.75 Å beneath it as cut"}, "method": {"name": "r²SCAN+U (U = 1.7 eV on Mn) on a slab, with HSE06 for the band edges that are marked so", "program": "dft", "known_error": "Magnets with a gap are untested, and on ten faces of other crystals ionisation energies were on average 0.8 eV too low in r²SCAN and 0.4 eV off in HSE06, and up to 1.7 and 1.1 too low. No slab in those tests had a U."}, "notes": ["The slab was started in the crystal's magnetic order, and no other was tried at the face.", "The moments are sizes, for each element's outermost atoms, however deep those lie. Each is within a sphere whose radius is about 0.4 of its atom's shortest bond, so a change in that bond at the face changes the value by that alone.", "The cut leaves half of one plane on each side, and a face that ends in a whole plane can have very different values.", "The cut breaks 14.4 Y–O (2.27 to 2.81 Å) and 4.8 Mn–O (2.07 Å) bonds per nm², for the two new faces together.", "In the slab's middle, the orbitals that have a U started from the crystal's own filling. Near its faces they went on from a thinner slab's, which had started from that too. The free atoms were slightly shaken. The outer ions' other fillings weren't searched, and one may lie lower.", "The slab is bare and stoichiometric. A learned potential (PET-OMat) chose its cut and starting positions, from which r²SCAN+U relaxed it, with its middle held. A reconstruction may have been missed.", "The remaining notes are on the crystal's structure and ground state.", "A real form can lie above another if it is made at high pressure or temperature. DFT can also misrank two forms, as r²SCAN puts rutile above anatase, and hcp Co above bcc.", "In our tests on oxides, the gap in r²SCAN with a U missed measured ones by 0.5 eV on average, and was about as often too wide as too narrow.", "r²SCAN+U can choose the wrong magnetic order, or give one to a crystal that really has none."], "caution": "Some of these results are doubtful; see the notes after them.", "values": {"surface_energy_J_per_m2": null, "ionisation_energy_eV": 3.96, "electron_affinity_eV": 2.83, "ionisation_energy_hse06_eV": 4.61, "electron_affinity_hse06_eV": 2.26, "gap_at_face_eV": 1.13, "tensile_surface_stress_averaged_over_directions_N_per_m": -0.4, "outer_atoms_move_out_from_slab_middle_A": {"Y": -0.3}, "moment_within_spheres_of_topmost_atoms_μB": {"Mn": 3.11}, "their_moment_within_spheres_in_the_crystal_μB": {"Mn": 3.24}}, "structure": {"cell": {"a": 3.582, "c": 11.252}, "sites": [["Y", "2a", 0, 0, 0], ["Mn", "2c", "1/3", "2/3", 0.25], ["O", "2b", 0, 0, 0.25], ["O", "4f", "1/3", "2/3", 0.0846]], "relaxed_in": "r²SCAN+U (U = 1.7 eV on Mn)", "starting_structure": "a calculated one from the Materials Project", "slab": {"atoms": 120, "thickness_A": 18.0, "surface_cell": {"a": 7.15, "b": 11.81, "gamma": 81.2}}}, "ground_state": {"method": "r²SCAN+U", "program": "dft", "energy_above_hull_meV_per_atom": 22, "magnetic_order": "antiferromagnetic"}, "notes_on_the_results": {"notes": ["Relaxed in a learned potential, the crystal would itself distort in this face's cell. That may have lowered the surface energy by up to 0.12 J/m², so it isn't given as a value. The slab's free planes may have distorted too, so its other values are less sure.", "In HSE06 the crystal and the slab may have their open shells in different states, so its band edges are less sure.", "The surface stress isn't converged with thickness: a thinner slab gives 0.0 N/m.", "The remaining notes are on the crystal's structure and ground state.", "The crystal lies 22 meV per atom above another structure of this formula, a measured one (COD 2011820) in space group P6_3cm.", "In its magnetic order, a distortion strains the crystal by up to 0.3%, which is averaged out in the structure that is given."]}, "run_times": {"this_property": ["The learned potential PET-OMat, first guess at the structure, which DFT may not use (20 atoms): 9 s on 4 vCPUs (AMD EPYC).", "The learned potential PET-OMat, screening and relaxations of candidate slabs, 4 runs: from 62 s (at most 96 atoms, 1 face) to 8.5 min (at most 200 atoms, 6 faces) on 16 vCPUs (AMD EPYC), summing to 15 min.", "r²SCAN+U relaxation in a fixed cell, 10 runs (spin-polarised): from 30 s (20 atoms, 48 k-points, 6 steps) to 4.2 min (120 atoms, 6 k-points, cell with vacuum, 6 steps) on 16 vCPUs (AMD EPYC), summing to 16 min.", "r²SCAN+U single point, 3 runs (20 atoms, spin-polarised): from 26 s (56 k-points) to 33 s (54 k-points) on 4 vCPUs (AMD EPYC), summing to 87 s.", "r²SCAN+U single point, 12 runs (spin-polarised): from 19 s (20 atoms, 144 k-points) to 6.2 min (120 atoms, 6 k-points, cell with vacuum) on 16 vCPUs (AMD EPYC), summing to 19 min.", "r²SCAN+U single point (120 atoms, 40 k-points, spin-polarised, cell with vacuum): 15 min on 32 vCPUs (AMD EPYC).", "r²SCAN+U single point with band energies, 3 runs (spin-polarised, cell with vacuum): from 3.2 min (60 atoms, 24 k-points, bands at 29 k-points) to 6.1 min (120 atoms, 6 k-points, bands at 17 k-points) on 16 vCPUs (AMD EPYC), summing to 14 min.", "r²SCAN+U single point with band energies (20 atoms, 30 k-points, bands at 1 k-point, spin-polarised): 20 s on 4 vCPUs (AMD EPYC).", "HSE06 single point with band energies (20 atoms, 30 k-points, bands at 1 k-point, spin-polarised): 42 s on 16 vCPUs (AMD EPYC).", "HSE06 single point (40 atoms, 10 k-points, spin-polarised, cell with vacuum): 80 min on 16 vCPUs (AMD EPYC).", "HSE06 single point (80 atoms, 4 k-points, spin-polarised, cell with vacuum): 89 min on 32 vCPUs (AMD EPYC).", "HSE06 single point, unfinished (60 atoms, 4 k-points, spin-polarised, cell with vacuum): 6.7 h on 16 vCPUs (AMD EPYC).", "Together these used 201 vCPU-hours.", "These runs were for 4 cuts of its faces together."]}}